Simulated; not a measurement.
{"formula": "La5Sn3O", "space_group": "P6_3/mcm", "property": "optical response and colour of a metal", "method": {"name": "r²SCAN", "program": "dft", "known_error": "In our tests on 21 metals, its reflectance near 633 nm missed the measured one by 4 percentage points in the median, but by 19 to 28 in copper, TiN and AuAl₂, and in an earlier test by 38 in VN."}, "notes": ["The spectrum is that of independent particles, without local fields or spin–orbit coupling. The free electrons' damping isn't calculated, but taken as 0.1 eV. The transitions between bands are smeared by 0.1 eV, and their lifetimes, which would smooth peaks and dips, are left out.", "A reflectance is a flat surface's at normal incidence, and the colour is that of its mirror reflection in daylight. They and ε are means over polarisations. The film is free-standing and has that mean ε, and the sunlight is AM1.5G. The sphere is far smaller than the wavelength, and a value for a range is a mean over photon energy. The dip is the lowest clear local minimum from 390 to 750 nm, and its place is only rough.", "r²SCAN misplaces the f levels of La, so the transitions from or to them are unreliable.", "The lowest plasmon is taken as the first energy at which ε₁ rises through zero with an ε₂ under 2, or under 5 if that zero is sharp. The strongest peak of energy loss can lie far higher. Over 8 eV ε₁ often grazes zero, so the plasmon can be many eV wide, and another zero could have counted. Its energy hasn't been tested against measurement."], "caution": "The crystal's structure or ground state is in some doubt; see the notes after the results.", "values": {"unscreened_plasma_energy_of_free_electrons_eV": 1.72, "least_unscreened_plasma_energy_over_polarisations_eV": 1.67, "polarisation_of_plasmon_and_onset": "none, as they are those of the mean ε", "lowest_plasmon_eV": 12.44, "interband_onset_eV": null, "reflectance_percent": {"450 nm": 42, "550 nm": 48, "633 nm": 43, "650 nm": 42}, "permittivity_at_633_nm": {"ε1": 9.3, "ε2": 14}, "dip_in_reflectance": {"wavelength_nm": 670, "reflectance_percent": 41}, "interband_ε2": {"0.5 eV": 29, "0.75 eV": 25, "1 eV": 21, "1.25 eV": 17, "1.5 eV": 14, "2 eV": 15, "3 eV": 11, "5 eV": 9.0}, "colour_CIELAB": {"L*": 74, "a*": -5, "b*": 4, "C*": 6}, "sunlight_absorbed_by_an_opaque_piece_percent": 54, "daylight_through_a_10_nm_film_percent": 27, "width_of_hyperbolic_range_eV": 0.0, "absorption_of_a_small_sphere_in_water_um2_per_um3": {"400 to 700 nm": 16, "700 to 1350 nm": 6.3}, "mean_interband_ε2_from_800_to_2500_nm": 21}, "structure": {"cell": {"a": 9.457, "c": 6.806}, "sites": [["La", "4d", "1/3", "2/3", 0], ["La", "6g", 0.2219, 0, 0.25], ["Sn", "6g", 0.6017, 0, 0.25], ["O", "2b", 0, 0, 0]], "relaxed_in": "r²SCAN", "starting_structure": "a guess, made by putting other elements into a known structure and scaling its cell"}, "ground_state": {"method": "r²SCAN", "program": "dft", "energy_above_hull_meV_per_atom": 42, "magnetic_order": "none"}, "notes_on_the_results": {"notes": ["The free electrons' plasma energy is 1.72 eV (1.7 across c and 1.8 along c). The mean ε₁ first rises through zero at 0.25 eV, but with an ε₂ of 51 that is too damped to count as a plasmon. The lowest zero that is sharp, or has little loss, is the plasmon at 12.44 eV.", "Up to 8 eV, the mean ε₂ of the transitions between bands has a local peak of 17 at 2.2 eV. It is already over 1 at 0.3 eV, the lowest energy that is looked at, so no onset is given. A clear window, in which it stays under 1 just above the plasmon, is looked for only where the plasmon lies under 5 eV.", "The absorption of a small sphere of it in water has no strong, clear peak between 0.5 and 5 eV, but rises to 54 μm² per μm³ by 5 eV. The sphere's plasmon needs ε₁ near −3.5 and a small ε₂.", "From 4.62 eV to 5.07 eV, ε₁ is negative for one polarisation and positive for another, and that is the widest of several such stretches. But to count as hyperbolic it has to be larger in size than ε₂ in both, and no such range is 0.05 eV wide. Within that stretch it comes nearest at 4.94 eV, where ε is −0.99 + 9.0i across c and 0.98 + 9.1i along c.", "The remaining notes are on the crystal's structure and ground state.", "The crystal lies 42 meV per atom above another structure of this formula, one built by analogy with a form of Ce₅Pb₃O, in space group I4/mcm."]}, "run_times": {"this_property": ["r²SCAN single point with independent-particle optics (18 atoms, 175 k-points, 367 bands, k·p interpolation between the k-points): 5.2 min on 4 vCPUs (AMD EPYC)."]}}